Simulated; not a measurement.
{"formula": "FeSn2(CN)6", "space_group": "P-3", "property": "Mössbauer parameters", "of": {"nucleus": "57Fe"}, "method": {"name": "r²SCAN+rVV10", "program": "dft", "known_error": "In our tests its isomer shifts missed 37 measured ones by 0.07 mm/s on average, and its splittings were typically a quarter off, but far more in FeSi, FeP and FeSe and where d orbitals are nearly degenerate."}, "notes": ["The parameters are for atoms at rest. Velocities are for the γ ray of 14.41 keV. The splitting has the sign of eQVzz, for the excited level's tabulated quadrupole moment Q of +160 mb (Stone, IAEA, INDC(NDS)-0833, 2021).", "The isomer shift is against α-iron, at room temperature, from the density at the nucleus by a straight line that is fitted to the measured shifts of 37 sites.", "Spin–orbit coupling is left out, which can move the gradients at and beside Sn. In our tests it moved some heavy elements' by next to nothing, and Bi's in Bi₂Se₃ by over half.", "The remaining notes are on the crystal's structure and ground state.", "The gap in r²SCAN+rVV10 is typically 20 to 30% too narrow, by our tests."], "values": {"sites": {"Fe": {"isomer_shift_mm_per_s": -0.24, "quadrupole_splitting_mm_per_s": -0.13, "Vzz_1e21_V_per_m2": -0.78, "asymmetry": 0, "Vzz_axis": "along c"}}}, "structure": {"cell": {"a": 7.132, "c": 5.217}, "sites": [["Fe", "1a", 0, 0, 0], ["Sn", "2d", "1/3", "2/3", 0.4143], ["C", "6g", 0.0775, 0.2459, 0.8002], ["N", "6g", 0.1217, 0.4038, 0.6859]], "relaxed_in": "r²SCAN+rVV10", "starting_structure": "a calculated one from the Materials Project"}, "ground_state": {"method": "r²SCAN+rVV10", "program": "dft", "energy_above_hull_meV_per_atom": 249, "magnetic_order": "none"}, "notes_on_the_results": {"notes": ["By Löwdin's projections, Fe's d orbitals hold 6.81 electrons, and dxy + dx²−y² − (dxz + dyz)/2 − dz² is −0.05, with z along the axis of Vzz. These counts move charge from anions to cations, so they compare only between sites with like neighbours, and to about 0.03 electron. A positive imbalance makes Vzz more positive, but uneven p orbitals, which aren't counted, often outweigh it."]}, "run_times": {"this_property": ["r²SCAN+rVV10 single point with electric field gradients (15 atoms, 162 k-points): 6 s on 16 vCPUs (AMD EPYC).", "r²SCAN+rVV10 single point (15 atoms, 162 k-points): 9 s on 16 vCPUs (AMD EPYC).", "Together these used 4.0 vCPU-minutes."]}}